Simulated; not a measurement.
{"formula": "MoSb4O12", "space_group": "I4/mmm", "property": "band gap and magnetic moments under pressure", "method": {"name": "r²SCAN+U (U = 2.7 eV on Mo), from cells of slightly less and more volume with the shape and atoms relaxed, at 0 K", "program": "dft", "known_error": "In our tests of r²SCAN on nine mostly stiff crystals without moments, the gap's dE/d ln V was on average 1.0 eV from the measured one and its dE/dP 7 meV per GPa, though a soft crystal's error per GPa can be many times that, and those tests say nothing of a magnet's slopes."}, "notes": ["The slopes leave out spin–orbit coupling, which can change them.", "The remaining notes are on the crystal's structure and ground state.", "The gap in r²SCAN+U may be too narrow, but a U on Mo or W can also open a gap in a crystal that is really a metal.", "r²SCAN+U can choose the wrong magnetic order, or give one to a crystal that really has none."], "structure": {"cell": {"a": 7.67, "c": 7.271}, "sites": [["Mo", "2a", 0, 0, 0], ["Sb", "8f", 0.25, 0.25, 0.25], ["O", "8h", 0.3087, 0.3087, 0], ["O", "16n", 0, 0.232, 0.1749]], "relaxed_in": "r²SCAN+U (U = 2.7 eV on Mo)", "starting_structure": "a calculated one from the Alexandria database"}, "values": {"gap_slope_with_pressure_meV_per_GPa": 56.6, "gap_slope_with_log_volume_eV": -9.6, "least_direct_gap_slope_with_log_volume_eV": -9.44, "log_moment_slope_with_log_volume": 0.27, "hydrostatic_bulk_modulus_GPa": 169}, "ground_state": {"method": "r²SCAN+U", "program": "dft", "energy_above_hull_meV_per_atom": 72, "band_gap_eV": 2.27, "band_gap_with_spin_orbit_eV": 2.27, "magnetic_order": "antiferromagnetic"}, "notes_on_the_results": {"notes": ["With 2% less and more volume (steps of 0.02 in ln V), and the shape and atoms relaxed, in the same magnetic order, the pressure changes by +3.53 and −3.25 GPa, which is a bulk modulus of 169 GPa. Each 1% of volume changes a by 0.36% and c by 0.29%.", "The r²SCAN+U gap changes by +194 meV when squeezed and by −190 meV when stretched, so dE/d ln V is −9.60 eV and dE/dP is 56.6 meV per GPa.", "The least direct gap changes by +190 meV when squeezed and by −187 meV when stretched, so its dE/d ln V is −9.44 eV and its dE/dP is 55.7 meV per GPa.", "The integral of the spin density's size, which is 0.13 μB per atom, changes by −0.52% when squeezed and by +0.56% when stretched, so d ln m/d ln V is 0.27."]}, "run_times": {"this_property": ["r²SCAN+U relaxation in a fixed cell, 7 runs (34 atoms, 96 k-points, spin-polarised): from 24 s (1 step) to 65 s (4 steps) on 16 vCPUs (AMD EPYC), summing to 5.3 min.", "r²SCAN+U single point with band energies, 3 runs (34 atoms, 96 k-points, bands at 36 k-points, spin-polarised): 25 to 34 s each on 16 vCPUs (AMD EPYC), summing to 92 s.", "Together these used 1.8 vCPU-hours."]}}